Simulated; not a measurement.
{"formula": "Cu2NiMn3(PO4)6", "space_group": "P1", "property": "electric field gradients and quadrupole couplings", "method": {"name": "r²SCAN+U (U = 3 eV on Cu, 2.4 eV on Ni and 1.7 eV on Mn)", "program": "our DFT code", "known_error": "In our tests on 74 crystals, none a known magnet or with a U, 83 quadrupole couplings lay typically 10% from the measured ones, but small ones can be far off, and in four salts with nearly degenerate d orbitals Fe's Mössbauer splittings were mostly 1.6 to 3 times too large."}, "notes": ["The gradients are for atoms at rest. Vzz is the tensor's principal value of largest size. A coupling is the size of eQVzz/h, for the isotope's tabulated quadrupole moment Q (Stone, IAEA, INDC(NDS)-0833, 2021). A site's number counts its element's sites in the structure's order.", "The gradient at Ni is less sure than the known error says. In our repeats of gradients over 0.3 × 10²¹ V/m² that passed our other checks, our DFT code's and VASP's sizes differed by over a quarter at 17 of 48 sites of Ni and 12 of 44 of Ir, against 4% of all others.", "The gradients are those of the magnetic state, whose order, uneven filling of the orbitals or slight distortion can give a site a gradient or an asymmetry that the structure's symmetry forbids. Where it makes a site's atoms differ, the largest is given. An NQR line leaves out the hyperfine field of that order, which would split it.", "The remaining notes are on the crystal's structure and ground state.", "In our tests on ten oxides and oxychlorides of divalent Cu, the gap in r²SCAN with a U missed measured ones by 0.4 eV on average, and was from 1.0 too narrow to 0.4 too wide.", "r²SCAN+U can choose the wrong magnetic order, or give one to a crystal that really has none.", "Where Cu is beyond divalent, the gap and the moments can be false: r²SCAN with a U gave both to LaCuO₃, whose films are paramagnetic metals (Wang et al., arXiv:2504.07369, 2025).", "With a U, an order of the d orbitals can distort a crystal far more than it really does."], "caution": "Some of these results are doubtful; see the notes after them.", "structure": {"cell": {"a": 8.169, "b": 8.369, "c": 8.384, "alpha": 91.27, "beta": 119.14, "gamma": 119.14}, "sites": [["Cu", "1a", 0, 0, 0], ["Cu", "1a", 0.008, 0.5102, 0.5077], ["Ni", "1a", 0.2783, 0.1417, 0.8663], ["Mn", "1a", 0.2835, 0.6421, 0.3607], ["Mn", "1a", 0.7147, 0.3539, 0.6449], ["Mn", "1a", 0.7148, 0.8542, 0.1423], ["P", "1a", 0.2037, 0.7466, 0.9695], ["P", "1a", 0.2035, 0.9575, 0.4607], ["P", "1a", 0.4833, 0.5328, 0.7533], ["P", "1a", 0.5136, 0.4696, 0.2612], ["P", "1a", 0.7808, 0.0346, 0.5413], ["P", "1a", 0.7926, 0.2447, 0.0398], ["O", "1a", 0.0186, 0.5849, 0.7656], ["O", "1a", 0.0257, 0.952, 0.2628], ["O", "1a", 0.1475, 0.7467, 0.4121], ["O", "1a", 0.1748, 0.913, 0.9747], ["O", "1a", 0.177, 0.6578, 0.118], ["O", "1a", 0.181, 0.9787, 0.6231], ["O", "1a", 0.3121, 0.2782, 0.1004], ["O", "1a", 0.3188, 0.5787, 0.5932], ["O", "1a", 0.3368, 0.3776, 0.797], ["O", "1a", 0.4262, 0.1227, 0.4917], ["O", "1a", 0.4274, 0.808, 0.9963], ["O", "1a", 0.4403, 0.5443, 0.3624], ["O", "1a", 0.5408, 0.8902, 0.4878], ["O", "1a", 0.5865, 0.2019, 0.0253], ["O", "1a", 0.6088, 0.4895, 0.6906], ["O", "1a", 0.644, 0.625, 0.1973], ["O", "1a", 0.6818, 0.729, 0.9251], ["O", "1a", 0.6995, 0.4444, 0.4219], ["O", "1a", 0.8043, 0.9996, 0.3759], ["O", "1a", 0.8112, 0.2997, 0.8729], ["O", "1a", 0.8128, 0.0666, 0.0386], ["O", "1a", 0.8299, 0.2428, 0.5659], ["O", "1a", 0.9428, 0.0322, 0.7329], ["O", "1a", 0.9993, 0.4, 0.2441]], "relaxed_in": "r²SCAN+U (U = 3 eV on Cu, 2.4 eV on Ni and 1.7 eV on Mn)", "starting_structure": "a calculated one from the Materials Project"}, "values": {"sites": {"Cu1": {"Vzz_1e21_V_per_m2": 28.2, "asymmetry": 0.28, "Vzz_axis": "towards a neighbouring O", "isotope": "63Cu", "quadrupole_coupling_size_MHz": 150, "highest_NQR_line_MHz": 76.1}, "Cu2": {"Vzz_1e21_V_per_m2": 25.9, "asymmetry": 0.42, "Vzz_axis": "at 13° to its shortest bond (to O)", "isotope": "63Cu", "quadrupole_coupling_size_MHz": 138, "highest_NQR_line_MHz": 70.8}, "Ni": {"Vzz_1e21_V_per_m2": -1.47, "asymmetry": 0.86, "isotope": "61Ni", "quadrupole_coupling_size_MHz": 5.77, "highest_NQR_line_MHz": 3.22}, "Mn1": {"Vzz_1e21_V_per_m2": 2.11, "asymmetry": 0.11, "isotope": "55Mn", "quadrupole_coupling_size_MHz": 16.8, "highest_NQR_line_MHz": 5.04}, "Mn2": {"Vzz_1e21_V_per_m2": 2.16, "asymmetry": 0.57, "isotope": "55Mn", "quadrupole_coupling_size_MHz": 17.2, "highest_NQR_line_MHz": 4.89}, "Mn3": {"Vzz_1e21_V_per_m2": 1.97, "asymmetry": 0.62, "isotope": "55Mn", "quadrupole_coupling_size_MHz": 15.7, "highest_NQR_line_MHz": 4.44}, "P1": {"Vzz_1e21_V_per_m2": -1.88, "asymmetry": 0.36}, "P2": {"Vzz_1e21_V_per_m2": -3.65, "asymmetry": 0.38}, "P3": {"Vzz_1e21_V_per_m2": -3.75, "asymmetry": 0.38}, "P4": {"Vzz_1e21_V_per_m2": -3.17, "asymmetry": 0.28}, "P5": {"Vzz_1e21_V_per_m2": -2.7, "asymmetry": 0.32}, "P6": {"Vzz_1e21_V_per_m2": -3.5, "asymmetry": 0.41}, "O1": {"Vzz_1e21_V_per_m2": -10.9, "asymmetry": 0.92, "isotope": "17O", "quadrupole_coupling_size_MHz": 6.77, "highest_NQR_line_MHz": 1.81}, "O2": {"Vzz_1e21_V_per_m2": -10.9, "asymmetry": 0.86, "isotope": "17O", "quadrupole_coupling_size_MHz": 6.74, "highest_NQR_line_MHz": 1.82}, "O3": {"Vzz_1e21_V_per_m2": -10.9, "asymmetry": 0.89, "isotope": "17O", "quadrupole_coupling_size_MHz": 6.73, "highest_NQR_line_MHz": 1.81}, "O4": {"Vzz_1e21_V_per_m2": 10.7, "asymmetry": 0.59, "isotope": "17O", "quadrupole_coupling_size_MHz": 6.65, "highest_NQR_line_MHz": 1.88}, "O5": {"Vzz_1e21_V_per_m2": 12.3, "asymmetry": 0.21, "isotope": "17O", "quadrupole_coupling_size_MHz": 7.61, "highest_NQR_line_MHz": 2.26}, "O6": {"Vzz_1e21_V_per_m2": 9.25, "asymmetry": 0.13, "isotope": "17O", "quadrupole_coupling_size_MHz": 5.72, "highest_NQR_line_MHz": 1.71}, "O7": {"Vzz_1e21_V_per_m2": 9.67, "asymmetry": 0.48, "isotope": "17O", "quadrupole_coupling_size_MHz": 5.99, "highest_NQR_line_MHz": 1.72}, "O8": {"Vzz_1e21_V_per_m2": -11.8, "asymmetry": 0.68, "isotope": "17O", "quadrupole_coupling_size_MHz": 7.29, "highest_NQR_line_MHz": 2.03}, "O9": {"Vzz_1e21_V_per_m2": 8.84, "asymmetry": 0.26, "isotope": "17O", "quadrupole_coupling_size_MHz": 5.47, "highest_NQR_line_MHz": 1.62}, "O10": {"Vzz_1e21_V_per_m2": 12.7, "asymmetry": 0.23, "isotope": "17O", "quadrupole_coupling_size_MHz": 7.87, "highest_NQR_line_MHz": 2.34}, "O11": {"Vzz_1e21_V_per_m2": 12.1, "asymmetry": 0.25, "isotope": "17O", "quadrupole_coupling_size_MHz": 7.51, "highest_NQR_line_MHz": 2.23}, "O12": {"Vzz_1e21_V_per_m2": 12.0, "asymmetry": 0.26, "isotope": "17O", "quadrupole_coupling_size_MHz": 7.41, "highest_NQR_line_MHz": 2.2}, "O13": {"Vzz_1e21_V_per_m2": 12.1, "asymmetry": 0.25, "isotope": "17O", "quadrupole_coupling_size_MHz": 7.47, "highest_NQR_line_MHz": 2.21}, "O14": {"Vzz_1e21_V_per_m2": 9.31, "asymmetry": 0.17, "isotope": "17O", "quadrupole_coupling_size_MHz": 5.76, "highest_NQR_line_MHz": 1.72}, "O15": {"Vzz_1e21_V_per_m2": 12.7, "asymmetry": 0.12, "isotope": "17O", "quadrupole_coupling_size_MHz": 7.86, "highest_NQR_line_MHz": 2.35}, "O16": {"Vzz_1e21_V_per_m2": 12.5, "asymmetry": 0.33, "isotope": "17O", "quadrupole_coupling_size_MHz": 7.73, "highest_NQR_line_MHz": 2.27}, "O17": {"Vzz_1e21_V_per_m2": -10.5, "asymmetry": 0.98, "isotope": "17O", "quadrupole_coupling_size_MHz": 6.49, "highest_NQR_line_MHz": 1.72}, "O18": {"Vzz_1e21_V_per_m2": -12.4, "asymmetry": 0.54, "isotope": "17O", "quadrupole_coupling_size_MHz": 7.7, "highest_NQR_line_MHz": 2.2}, "O19": {"Vzz_1e21_V_per_m2": 12.5, "asymmetry": 0.24, "isotope": "17O", "quadrupole_coupling_size_MHz": 7.76, "highest_NQR_line_MHz": 2.3}, "O20": {"Vzz_1e21_V_per_m2": 13.0, "asymmetry": 0.17, "isotope": "17O", "quadrupole_coupling_size_MHz": 8.03, "highest_NQR_line_MHz": 2.39}, "O21": {"Vzz_1e21_V_per_m2": -11.9, "asymmetry": 0.58, "isotope": "17O", "quadrupole_coupling_size_MHz": 7.37, "highest_NQR_line_MHz": 2.09}, "O22": {"Vzz_1e21_V_per_m2": -11.5, "asymmetry": 0.8, "isotope": "17O", "quadrupole_coupling_size_MHz": 7.14, "highest_NQR_line_MHz": 1.95}, "O23": {"Vzz_1e21_V_per_m2": 10.0, "asymmetry": 0.53, "isotope": "17O", "quadrupole_coupling_size_MHz": 6.21, "highest_NQR_line_MHz": 1.78}, "O24": {"Vzz_1e21_V_per_m2": 10.8, "asymmetry": 0.79, "isotope": "17O", "quadrupole_coupling_size_MHz": 6.67, "highest_NQR_line_MHz": 1.83}}}, "ground_state": {"method": "r²SCAN+U", "program": "our DFT code", "energy_above_hull_meV_per_atom": 64, "magnetic_order": "antiferromagnetic", "kind_of_order_is_decided_in_this_method": false}, "notes_on_the_results": {"notes": ["By Löwdin's projections, Cu1's d orbitals hold 9.17 electrons, and dxy + dx²−y² − (dxz + dyz)/2 − dz² is +0.76, with z along the axis of Vzz; Cu2's d orbitals hold 9.20 electrons, and dxy + dx²−y² − (dxz + dyz)/2 − dz² is +0.72, with z along the axis of Vzz. These counts move charge from anions to cations, so they compare only between sites with like neighbours, and to about 0.03 electron. A positive imbalance makes Vzz more positive, but uneven p orbitals, which aren't counted, often outweigh it.", "Where the asymmetry is near 1, Vzz's sign and axis say little.", "The remaining notes are on the crystal's structure and ground state.", "The crystal's relaxation began in space group R3 with 36 atoms in the primitive cell, and didn't keep that symmetry.", "The magnetic order is undecided, since the lowest states are too close to rank with confidence.", "The electrons with a U may settle in several states, and this is the lowest that a search found in this cell."]}, "run_times": {"this_property": ["Our DFT code, r²SCAN+U single point with electric field gradients (72 atoms, 60 k-points, spin-polarised): 12 min on 16 vCPUs (AMD EPYC).", "Our DFT code, r²SCAN+U single point (72 atoms, 60 k-points, spin-polarised): 16 min on 16 vCPUs (AMD EPYC).", "Together these used 7.5 vCPU-hours."]}}